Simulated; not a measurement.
{"formula": "Li2Pt3B", "space_group": "P4_332", "property": "the elastic constants, and the bulk, shear and Young's moduli, in HSE06+D3", "method": {"name": "small strains in HSE06, starting from the crystal as relaxed in HSE06+D3", "program": "dft", "run_in": "HSE06+D3", "as_run": ["There are no elastic constants in HSE06+D3. A strained cell's energy doesn't fit a stress that is linear in the strain, as happens near an instability. That was in r²SCAN+rVV10 at HSE06+D3's lattice, where the cells are first relaxed, so none was run in HSE06+D3."], "in_general": "The crystal is relaxed in HSE06, with D3 dispersion if its ground state is in HSE06+D3 or has layers, chains or molecules, and strained slightly along each independent direction, in its magnetic order. Each cell's atoms are relaxed on a coarse k-mesh, and r²SCAN's change of stress on a fine one corrects for that, except in magnetic, correlated or nearly gapless insulators. The moduli are Hill's means at 0 K. The DFT code relaxes the crystal and each strained cell's atoms, and gives the stresses. Our own scripts combine them and fit the constants."}, "structure": {"cell": {"a": 6.673}, "sites": [["Li", "8c", 0.4447, 0.4447, 0.4447], ["Pt", "12d", 0.125, 0.6907, 0.5593], ["B", "4a", 0.125, 0.125, 0.125]], "relaxed_in": "HSE06+D3", "starting_structure": "a measured one from the Crystallography Open Database"}, "values": {"bulk_modulus_in_HSE06+D3_in_GPa": null, "shear_modulus_in_HSE06+D3_in_GPa": null, "Young's_modulus_in_HSE06+D3_in_GPa": null}, "notes_on_the_results": {"notes": ["There are no elastic constants in HSE06+D3. A strained cell's energy doesn't fit a stress that is linear in the strain, as happens near an instability. That was in r²SCAN+rVV10 at HSE06+D3's lattice, where the cells are first relaxed, so none was run in HSE06+D3."]}, "run_times": {"this_calculation": ["r²SCAN+rVV10 relaxation in a fixed cell for the elastic constants, 3 runs (24 atoms, 9×9×9 k-mesh): from 1.8 min (4 steps) to 8.8 min (13 steps) on 16 vCPUs, summing to 18 min."]}}